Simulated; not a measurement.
{"formula": "HoCoO3", "space_group": "Pnma", "property": "relaxed structure and ground state", "method": {"name": "PBEsol", "program": "our DFT code", "in_general": "The crystal is relaxed with density functional theory in our DFT code, a plane-wave PAW code, using PBEsol, a GGA functional, with spin. DFT starts from a learned potential's guess (PET-MAD or PET-OMat) where that lies near the starting structure, and from the starting structure too where the guess goes far. A few collinear magnetic orders are tried wherever a moment survives, and the relaxation keeps the starting symmetry unless such an order lowers it. All this is at 0 K, for perfectly ordered crystals, without zero-point energy, spin–orbit coupling, a Hubbard U or long-range dispersion forces.", "caveats": ["Holding 4f in the core can leave false steps in formation energy against La and Lu, which keep it in the valence. We haven't measured them in PBEsol. A frozen 4f shell overstates the lanthanides' contraction. In our r²SCAN tests against measured cells, insulators' volumes were typically 2% too large with Pr or Nd and 1 to 2% too small with Dy to Tm, against 0.5% too large with Y, La or Lu.", "Our PAW files hold the 4f electrons of Ho in the core, as those of a trivalent ion, so its 4f moments and levels are left out unless a method treats that shell by name."]}, "notes": ["Ho is calculated as trivalent, with its 4f electrons held in the core, so their moment and levels are left out. Its PAW file is pslibrary's, regenerated by Quantum ESPRESSO 7.5's atomic code with an added f projector that was set by agreement with VASP.", "Holding 4f in the core can leave false steps in formation energy against La and Lu, which keep it in the valence. We haven't measured them in PBEsol. A frozen 4f shell overstates the lanthanides' contraction. In our r²SCAN tests against measured cells, insulators' volumes were typically 2% too large with Pr or Nd and 1 to 2% too small with Dy to Tm, against 0.5% too large with Y, La or Lu."], "structure": {"cell": {"a": 5.431, "b": 7.272, "c": 5.037}, "sites": [["Ho", "4c", 0.0781, 0.25, 0.4763], ["Co", "4a", 0, 0, 0], ["O", "4c", 0.4722, 0.25, 0.6028], ["O", "8d", 0.1973, 0.5504, 0.6889]], "relaxed_in": "PBEsol", "starting_structure": "a measured one from the Crystallography Open Database", "before_relaxation": {"space_group": "Pnma", "cell": {"a": 5.416, "b": 7.375, "c": 5.144}, "sites": [["Ho", "4c", 0.068, 0.25, 0.482], ["Co", "4a", 0, 0, 0], ["O", "4c", 0.4747, 0.25, 0.5957], ["O", "8d", 0.1999, 0.5485, 0.6952]]}}, "values": {"volume_Å3_per_atom": 9.95, "density_g_per_cm3": 9.08, "formation_energy_eV_per_atom": -2.42, "band_gap_eV": 0.32, "least_direct_gap_eV": 0.32, "magnetic_order_without_4f_moments": "none"}, "measured": ["Measured at an unlisted temperature: a = 5.416 Å, b = 7.375 Å and c = 5.144 Å (Alonso et al., Journal of Materials Chemistry 16, 1555, 2006; COD 7221402). The relaxed volume is 3.2% smaller. In the measured cell, the relaxed fractional coordinates put every atom within 0.07 Å of its measured place."], "notes_on_the_results": {"notes": ["Relaxed HoCoO₃: space group Pnma, 20 atoms in the primitive cell, 9.95 Å³ per atom, 9.08 g/cm³", "Neighbours: Ho has 8 O at 2.20 to 2.52 Å [1 more O at 2.97 Å]. Co has 6 O (2 at 1.90 and 4 at 1.93 Å) [CoO₆ octahedron]. O1 has 2 Co at 1.90 Å (147° apart) and 2 Ho at 2.20 and 2.23 Å. O2 has 2 Co at 1.93 Å (146° apart) and 3 Ho (1 at 2.24, 1 at 2.39 and 1 at 2.52 Å). The shortest Ho–Co distance is 2.93 Å, Ho–Ho 3.55 Å and Co–Co 3.64 Å.", "Formation energy: −2.420 eV per atom, from hcp Ho (space group P6_3/mmc), ferromagnetic hcp Co (space group P6_3/mmc) and O₂ molecules.", "Magnetism: no moments. No lower state came from starting with parallel or opposed spins. Ho's 4f moment is left out, since its 4f electrons are held in the core.", "Band gap (PBEsol): 0.32 eV, direct, at Γ."]}, "run_times": {"this_calculation": ["Our DFT code, PBEsol single point, 11 runs (20 atoms): from 5 s (72 k-points, light settings) to 2.2 min (72 k-points, spin-polarised, light settings) on 4 vCPUs (AMD EPYC), summing to 9.4 min.", "Our DFT code, PBEsol single point, 4 runs (spin-polarised, light settings): from 75 s (20 atoms, 90 k-points) to 3.8 min (40 atoms, 48 k-points) on 16 vCPUs, summing to 8.5 min.", "Our DFT code, PBEsol relaxation (20 atoms, 96 k-points, 7 steps): 53 s on 4 vCPUs (AMD EPYC).", "Our DFT code, PBEsol relaxation, 2 runs (20 atoms, 180 k-points, spin-polarised, 10 steps): 98 s to 3.0 min each on 16 vCPUs.", "Our DFT code, PBEsol single point with band energies (20 atoms, 120 k-points, bands at 138 k-points): 18 s on 16 vCPUs (Intel Xeon).", "Our DFT code, PBEsol single point with band energies (20 atoms, 120 k-points, bands at 4 k-points): 9 s on 4 vCPUs (AMD EPYC).", "Together these used 4.3 vCPU-hours."]}}